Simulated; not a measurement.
{"formula": "La3AlSe2", "space_group": "Immm", "property": "electric field gradients and quadrupole couplings", "method": {"name": "r²SCAN+rVV10", "program": "dft", "known_error": "In our tests on 74 crystals, 83 quadrupole couplings of various elements lay typically 10% from the measured ones, and within 25% four times in five, though small ones can be far off."}, "notes": ["The gradients are for atoms at rest. Vzz is the tensor's principal value of largest size. A coupling is the size of eQVzz/h, for the isotope's tabulated quadrupole moment Q (Stone, IAEA, INDC(NDS)-0833, 2021). A site's number counts its element's sites in the structure's order."], "caution": "Some of these results are doubtful; see the notes after them.", "structure": {"cell": {"a": 4.255, "b": 6.185, "c": 13.539}, "sites": [["La", "2a", 0, 0, 0], ["La", "4i", 0, 0, 0.3274], ["Al", "2d", 0.5, 0, 0.5], ["Se", "4j", 0.5, 0, 0.1657]], "relaxed_in": "r²SCAN+rVV10", "starting_structure": "a guess, made by putting other elements into a known structure and scaling its cell"}, "values": {"sites": {"La1": {"Vzz_1e21_V_per_m2": -4.19, "asymmetry": 0.86, "isotope": "139La", "quadrupole_coupling_size_MHz": 20.9, "highest_NQR_line_MHz": 4.12}, "La2": {"Vzz_1e21_V_per_m2": 4.22, "asymmetry": 0.03, "isotope": "139La", "quadrupole_coupling_size_MHz": 21.0, "highest_NQR_line_MHz": 4.5}, "Al": {"Vzz_1e21_V_per_m2": 2.24, "asymmetry": 0.56, "Vzz_axis": "along a", "isotope": "27Al", "quadrupole_coupling_size_MHz": 7.94, "highest_NQR_line_MHz": 2.26}, "Se": {"Vzz_1e21_V_per_m2": 0.37, "asymmetry": 0.46}}}, "ground_state": {"method": "r²SCAN+rVV10", "program": "dft", "energy_above_hull_meV_per_atom": 79, "magnetic_order": "none"}, "notes_on_the_results": {"notes": ["By Löwdin's projections, Al's p orbital along the axis of Vzz holds 0.71 electrons, and the two across it 0.84 each on average. These counts move charge from anions to cations, so they compare only between sites with like neighbours, and to about 0.03 electron. In our tests an imbalance of under 0.2 electron followed the gradient poorly.", "At La1, La2 and Se, a coarser mesh of k-points may change the gradient by up to a quarter, or by 0.04 × 10²¹ V/m² where it is small.", "Where the asymmetry is near 1, Vzz's sign and axis say little."]}, "run_times": {"this_property": ["r²SCAN+rVV10 single point with electric field gradients, 2 runs (6 atoms): 14 s (1,125 k-points) and 15 s (2,560 k-points) on 16 vCPUs (AMD EPYC).", "r²SCAN+rVV10 single point (6 atoms, 480 k-points): 32 s on 4 vCPUs (AMD EPYC).", "Together these used 9.9 vCPU-minutes."]}}